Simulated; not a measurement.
{"formula": "Cs2SiSeS2", "space_group": "C2/m", "property": "electric field gradients and quadrupole couplings", "method": {"name": "r²SCAN+rVV10", "program": "dft", "known_error": "In our tests on 74 crystals, 83 quadrupole couplings of various elements lay typically 10% from the measured ones, and within 25% four times in five, though small ones can be far off."}, "notes": ["The gradients are for atoms at rest. Vzz is the tensor's principal value of largest size. A coupling is the size of eQVzz/h, for the isotope's tabulated quadrupole moment Q (Stone, IAEA, INDC(NDS)-0833, 2021). A site's number counts its element's sites in the structure's order.", "The remaining notes are on the crystal's structure and ground state.", "The gap in r²SCAN+rVV10 is typically 20 to 30% too narrow, by our tests."], "structure": {"cell": {"a": 13.884, "b": 7.228, "c": 10.026, "beta": 125.58}, "sites": [["Cs", "4i", 0.0837, 0, 0.3511], ["Cs", "4i", 0.3029, 0, 0.1936], ["Si", "4i", 0.3907, 0, 0.8263], ["Se", "4i", 0.2117, 0, 0.7751], ["S", "4g", 0, 0.2765, 0], ["S", "4i", 0.393, 0, 0.6217]], "relaxed_in": "r²SCAN+rVV10", "starting_structure": "a calculated one from the Open Quantum Materials Database"}, "values": {"sites": {"Cs1": {"Vzz_1e21_V_per_m2": 7.96, "asymmetry": 0.23, "isotope": "133Cs", "quadrupole_coupling_size_MHz": 0.66, "highest_NQR_line_MHz": 0.141}, "Cs2": {"Vzz_1e21_V_per_m2": 5.23, "asymmetry": 0.67, "isotope": "133Cs", "quadrupole_coupling_size_MHz": 0.433, "highest_NQR_line_MHz": 0.088}, "Si": {"Vzz_1e21_V_per_m2": -3.29, "asymmetry": 0.77}, "Se": {"Vzz_1e21_V_per_m2": 28.7, "asymmetry": 0.18}, "S1": {"Vzz_1e21_V_per_m2": -12.1, "asymmetry": 0.59, "Vzz_axis": "at 90° to its shortest bond (to Si)", "isotope": "33S", "quadrupole_coupling_size_MHz": 20.3, "highest_NQR_line_MHz": 10.7}, "S2": {"Vzz_1e21_V_per_m2": 11.9, "asymmetry": 0.21, "Vzz_axis": "along c (towards a neighbouring Si)", "isotope": "33S", "quadrupole_coupling_size_MHz": 19.9, "highest_NQR_line_MHz": 10.0}}}, "ground_state": {"method": "r²SCAN+rVV10", "program": "dft", "energy_above_hull_meV_per_atom": 3, "magnetic_order": "none"}, "notes_on_the_results": {"notes": ["By Löwdin's projections, S1's p orbital along the axis of Vzz holds 1.77 electrons, and the two across it 1.42 each on average; S2's p orbital along the axis of Vzz holds 1.34 electrons, and the two across it 1.69 each on average. These counts move charge from anions to cations, so they compare only between sites with like neighbours, and to about 0.03 electron. In our tests such counts followed large changes of a gradient, but not always those of about 10%."]}, "run_times": {"this_property": ["r²SCAN+rVV10 single point with electric field gradients (12 atoms, 100 k-points): 15 s on 16 vCPUs (Intel Xeon).", "r²SCAN+rVV10 single point (12 atoms, 100 k-points): 20 s on 16 vCPUs (Intel Xeon).", "Together these used 9.3 vCPU-minutes."]}}